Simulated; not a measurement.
{"formula": "Ir6Sn5B2", "space_group": "P-62m", "property": "Seebeck coefficient against doping and temperature", "of": {"carriers": "holes"}, "method": {"name": "Boltzmann equation at a constant relaxation time, on r²SCAN's bands with spin–orbit coupling", "program": "The DFT code and BoltzTraP2 26.3.1", "known_error": "In our tests on six undoped semimetals at 300 K, it had the wrong sign in four, and missed the measured coefficients by 9 to 177 μV/K. In later tests with the DFT code on ScAs and WSi₂, whose bands overlap by over 1 eV, it had the right signs, and missed their small coefficients by up to 7 μV/K. Our only test on a doped crystal whose bands overlap by over 0.1 eV in r²SCAN was Cu₃SbSe₄, which is really a semiconductor, and there it missed measured coefficients by up to 340 μV/K."}, "notes": ["Each mass is that of one parabolic band with as many holes and the same conductivity or Seebeck coefficient. Those are of the holes alone, and count the undoped crystal's own among them.", "The values without an axis are for grains of all orientations side by side.", "While one sign of carrier conducts, the coefficient depends on how the relaxation time changes with energy, and not on its length. The second set of values has scattering in proportion to the density of states, which in doped crystals missed measurements by more, nearly always falling short, and sometimes had the wrong sign. Among undoped semimetals it had the measured sign in CoSi, NbP, NbAs, TaAs and ScAs, but on r²SCAN's bands not in Fe₂VAl.", "Doping only moves the Fermi level in the static crystal's bands, which is crude at 10²¹ per cm³. Phonon drag and polarons are left out, and whether the crystal can be so doped or so heated isn't calculated."], "caution": "Some of these results are doubtful; see the notes after them.", "values": {"net_doping_per_cm3": [1e+18, 1e+19, 1e+20, 1e+21], "seebeck_coefficient_microvolt_per_K": {"300 K": [-4, -4, -4, 7], "600 K": [1, 1, 1, 10], "900 K": [6, 6, 6, 12]}, "seebeck_coefficient_with_scattering_by_density_of_states_microvolt_per_K": {"300 K": [-5, -5, -5, -4], "600 K": [-2, -2, -3, -1], "900 K": [3, 3, 3, 2]}, "seebeck_coefficient_by_axis_microvolt_per_K": {"a": {"300 K": [-5, -5, -5, 5], "600 K": [-1, -1, -1, 6], "900 K": [2, 2, 2, 8]}, "c": {"300 K": [-4, -4, -4, 8], "600 K": [3, 3, 4, 13], "900 K": [11, 11, 11, 16]}}, "conductivity_over_relaxation_time_1e18_per_ohm_m_s": {"300 K": [170, 170, 170, 170], "600 K": [170, 170, 170, 180], "900 K": [180, 180, 180, 180]}, "conductivity_over_relaxation_time_by_axis_1e18_per_ohm_m_s": {"a": {"300 K": [140, 140, 140, 130], "600 K": [140, 140, 140, 140], "900 K": [140, 140, 140, 140]}, "c": {"300 K": [240, 240, 240, 240], "600 K": [240, 240, 240, 250], "900 K": [250, 250, 250, 260]}}, "undoped_seebeck_coefficient_microvolt_per_K": {"300 K": -4, "600 K": 1, "900 K": 6}, "undoped_seebeck_coefficient_with_scattering_by_density_of_states_microvolt_per_K": {"300 K": -5, "600 K": -2, "900 K": 3}, "undoped_seebeck_coefficient_by_axis_microvolt_per_K": {"a": {"300 K": -5, "600 K": -1, "900 K": 2}, "c": {"300 K": -4, "600 K": 3, "900 K": 11}}, "undoped_conductivity_over_relaxation_time_1e18_per_ohm_m_s": {"300 K": 170, "600 K": 170, "900 K": 180}, "undoped_conductivity_over_relaxation_time_by_axis_1e18_per_ohm_m_s": {"a": {"300 K": 140, "600 K": 140, "900 K": 140}, "c": {"300 K": 240, "600 K": 240, "900 K": 250}}, "undoped_carriers_of_each_sign_per_cm3": {"300 K": 8.2e+20, "600 K": 9.1e+20, "900 K": 1.1e+21}, "fermi_level_below_the_valence_band_top_eV": {"300 K": [0.45, 0.45, 0.45, 0.53], "600 K": [0.45, 0.45, 0.45, 0.53], "900 K": [0.45, 0.45, 0.45, 0.52]}, "conductivity_mass_in_electron_masses": {"300 K": [0.23, 0.23, 0.24, 0.28], "600 K": [0.25, 0.25, 0.26, 0.3], "900 K": [0.28, 0.29, 0.29, 0.33]}, "seebeck_mass_in_electron_masses": {"300 K": [0.88, 0.88, 0.89, 1.2], "600 K": [0.97, 0.97, 0.98, 1.1], "900 K": [0.97, 0.97, 0.98, 0.98]}, "highest_power_factor_over_relaxation_time_1e10_W_per_m_K2_s": {"300 K": 0.74, "600 K": 1.7, "900 K": 2.5}, "doping_at_that_power_factor_per_cm3": {"300 K": 1e+21, "600 K": 1e+21, "900 K": 1e+21}, "seebeck_coefficient_at_that_power_factor_microvolt_per_K": {"300 K": 7, "600 K": 10, "900 K": 12}, "overlap_of_these_bands_eV": 0.68}, "structure": {"cell": {"a": 6.645, "c": 5.611}, "sites": [["Ir", "6i", 0.2536, 0, 0.2456], ["Sn", "2c", "1/3", "2/3", 0], ["Sn", "3g", 0.597, 0, 0.5], ["B", "1a", 0, 0, 0], ["B", "1b", 0, 0, 0.5]], "relaxed_in": "r²SCAN", "starting_structure": "a measured one from the Crystallography Open Database"}, "ground_state": {"method": "r²SCAN", "program": "dft", "energy_above_hull_meV_per_atom": 0, "magnetic_order": "none"}, "notes_on_the_results": {"notes": ["The undoped crystal's own electrons and holes change the coefficient by 10 μV/K or more up to 10²¹ per cm³ at 300 K, up to 10²¹ at 600 K and up to 10²¹ at 900 K, and the second set's often at heavier doping and lower temperature too. Those values, of which some even have their sign reversed, hang on the overlap, and on giving electrons and holes the same relaxation time. r²SCAN can close a real gap. HSE06 gives these bands no gap.", "The bands have an overlap of 0.68 eV, against an overlap of 0.82 eV without spin–orbit coupling. A narrow gap or an overlap can change much with the method, and these results with it.", "Within 0.3 eV of their top, the valence bands have maxima at K (2 valleys), at a point near k = (0.5, 0, 0.4) (6 valleys, with one spin, 0.14 eV lower) and at a point near k = (0.47, 0, 0.4) (6 valleys, with one spin, 0.18 eV lower). Here k is in the reciprocal axes of the conventional cell. Valleys with a barrier of under 15 meV between them count as one. Where the coupling parts the spins, a valley that is named for a point may lie beside it.", "BoltzTraP2 interpolated the bands from 655 k-points that symmetry leaves distinct, and misses further points in and around the overlap by about 6 meV.", "If the real crystal has a gap, even HSE06 may leave it too narrow or closed, since the structure was relaxed without one, which can move the bonds that set it.", "The undoped values hang on the overlap, and the coefficient above all on the assumption that electrons and holes have the same relaxation time. At 600 K the two sets disagree even in its sign, so the bands alone don't settle it.", "The highest power factor is sought among the dopings of 10¹⁷ to 10²¹ per cm³ that give the coefficient the carriers' own sign, and leave the Fermi level within 0.5 eV of the overlap. At 300, 600 and 900 K it is still rising at one of those limits. At 300, 600 and 900 K its coefficient is under 100 μV/K in size, so the carriers' own conduction of heat would leave a poor thermoelectric."]}, "run_times": {"this_property": ["r²SCAN+SOC single point with band energies, 6 runs (13 atoms, 392 k-points): from 55 s (bands at 28 k-points) to 2.4 min (bands at 164 k-points) on 16 vCPUs (AMD EPYC), summing to 11 min.", "BoltzTraP2, band interpolation and Boltzmann transport (13 atoms, 26 bands, 655 irreducible k-points): 26 s on 4 vCPUs (AMD EPYC).", "BoltzTraP2, band interpolation and search for valleys (13 atoms, 26 bands, 655 irreducible k-points): 17 s on 4 vCPUs (AMD EPYC).", "Together these used 3.0 vCPU-hours."]}}